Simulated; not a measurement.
{"material": "amorphous B₀.₆Y₀.₄O₁.₂₉N₀.₁₄ on Si₃Ge", "family": "amorphous insulators on silicon, germanium and other cubic channels", "design": {"channel": "Si3Ge", "host": "B", "guest": "Y", "share": 0.4, "nitrogen": 0.1}, "what": "one cell of amorphous B₀.₆Y₀.₄O₁.₂₉N₀.₁₄", "formula": "Y19B28N7O60", "method": "Quenched from the melt with the learned potential PET-MAD, which also gave the vibrations, and relaxed with its cell in r²SCAN (our DFT code). The gap with vibrations is from one snapshot, so its difference from the gap at rest is noisy. A gap is at Γ. It passes over one filled level for every 20 anions, and up to as many empty ones that are spread over fewer than ten atoms. The optical permittivity is from r²SCAN in VASP.", "check_against_measurements": {"summary": "This method failed its check, against internal photoemission from one group on 12 channels and photoemission from seven groups on silicon. Between channels, a change in the insulator's conduction edge over the channel's valence edge was 0.68 eV off (root mean square), where 0.5 was allowed and predicting no change gives 0.70. A change of insulator was 0.69 eV off for electrons, against 0.64, and 0.87 for holes, against 0.92. Without silica, both were about twice as far off as predicting no change. Against internal photoemission, the conduction edges of insulators other than silica lay 0.5 eV too low on silicon, on average, and 0.5 eV too high on germanium. Barriers for holes were 0.7 eV too high on average, and Al₂O₃'s and HfO₂'s on silicon 0.9 to 2.3 eV too high. Nine of the alloy channels weren't compared, SiGe among them. The channel's gap, which the barrier for electrons subtracts, is unchecked, as are the density, the permittivity and the bonds.", "properties": {}}, "caveats": ["By our own rule, a cell is partly crystallised if its cations' strongest Bragg peak is over half a perfect crystal's. Glassy ones have 0.15 to 0.4 of it, and some lie between.", "The hybrid's gaps of these glasses can miss those of real films by about 2 eV either way. Silica's is 9.9 eV against a measured 8.9 (Afanas'ev and Stesmans, 2000)."], "quench_ps": 13.8, "partly_crystallised": false, "density_g_cm3": 3.529, "optical_permittivity_zz": 3.141, "gap_ev": {"r2scan": 4.757, "hse06": 5.819, "dielectric_dependent_pbe0": 7.174, "dielectric_dependent_pbe0_with_vibrations": 6.862}, "cations": {"B": {"anions_around": 2.964, "median_bond_angstrom": 1.381}, "Y": {"anions_around": 6.947, "median_bond_angstrom": 2.349}}, "largest_force_left_ev_angstrom": 0.054, "structure_from_learned_potential": {"lattice_angstrom": [[11.281, 0.0, 0.0], [0.0, 11.281, 0.0], [0.0, 0.0, 11.281]], "sites_fractional": [["O", 0.9033, 0.4893, 0.4925], ["O", 0.4385, 0.2251, 0.226], ["O", 0.3903, 0.2092, 0.6085], ["O", 0.2411, 0.5488, 0.9385], ["B", 0.3421, 0.6894, 0.6016], ["B", 0.8129, 0.8867, 0.8772], ["B", 0.235, 0.6713, 0.9715], ["B", 0.528, 0.3079, 0.2771], ["O", 0.8797, 0.633, 0.1055], ["Y", 0.7651, 0.2173, 0.9038], ["N", 0.4222, 0.6259, 0.2529], ["B", 0.3604, 0.1822, 0.3013], ["Y", 0.556, 0.5068, 0.7381], ["N", 0.603, 0.5439, 0.1262], ["O", 0.2375, 0.7372, 0.8705], ["Y", 0.8533, 0.781, 0.6639], ["B", 0.6343, 0.5568, 0.0135], ["O", 0.2627, 0.0533, 0.1508], ["O", 0.9396, 0.8302, 0.4923], ["B", 0.5086, 0.5835, 0.1907], ["O", 0.8564, 0.5733, 0.6805], ["B", 0.2539, 0.0416, 0.4359], ["O", 0.9468, 0.1242, 0.9665], ["B", 0.6522, 0.0402, 0.6509], ["O", 0.1909, 0.731, 0.3311], ["O", 0.4957, 0.9285, 0.8458], ["B", 0.6631, 0.2363, 0.1201], ["Y", 0.1491, 0.8204, 0.5062], ["O", 0.5826, 0.7624, 0.9375], ["O", 0.6423, 0.697, 0.7363], ["O", 0.1986, 0.426, 0.3726], ["N", 0.0481, 0.0893, 0.1898], ["O", 0.9045, 0.9133, 0.8033], ["B", 0.5583, 0.4635, 0.4377], ["O", 0.3542, 0.8048, 0.5539], ["O", 0.691, 0.1423, 0.7058], ["N", 0.3618, 0.0648, 0.9554], ["O", 0.3173, 0.4353, 0.6971], ["O", 0.1034, 0.3169, 0.5896], ["B", 0.8405, 0.5666, 0.5592], ["Y", 0.7857, 0.5222, 0.2402], ["Y", 0.4123, 0.7915, 0.3602], ["O", 0.0336, 0.4837, 0.802], ["Y", 0.9365, 0.3744, 0.6765], ["O", 0.3125, 0.4281, 0.0919], ["O", 0.5161, 0.912, 0.2625], ["O", 0.5313, 0.9264, 0.0554], ["O", 0.6445, 0.5407, 0.3904], ["Y", 0.2323, 0.5615, 0.2406], ["O", 0.9425, 0.2102, 0.7803], ["Y", 0.1538, 0.8714, 0.1945], ["B", 0.3447, 0.3675, 0.794], ["Y", 0.1812, 0.5855, 0.7464], ["O", 0.8552, 0.3744, 0.9742], ["O", 0.8234, 0.911, 0.3283], ["O", 0.9649, 0.8305, 0.1318], ["O", 0.7694, 0.1774, 0.1153], ["B", 0.9486, 0.727, 0.0676], ["B", 0.543, 0.8735, 0.9485], ["O", 0.921, 0.3933, 0.2477], ["Y", 0.3838, 0.2628, 0.0066], ["B", 0.7469, 0.8285, 0.2782], ["O", 0.5326, 0.0421, 0.6095], ["B", 0.2781, 0.0122, 0.029], ["O", 0.2479, 0.6271, 0.5602], ["O", 0.7932, 0.2742, 0.5676], ["O", 0.2698, 0.2829, 0.8375], ["Y", 0.0262, 0.351, 0.4081], ["O", 0.637, 0.3001, 0.2234], ["N", 0.2922, 0.1568, 0.39], ["O", 0.4505, 0.385, 0.8536], ["B", 0.6709, 0.6669, 0.4324], ["B", 0.4069, 0.0165, 0.8523], ["O", 0.2672, 0.9396, 0.369], ["O", 0.1773, 0.2276, 0.0788], ["B", 0.2167, 0.4695, 0.0324], ["O", 0.767, 0.657, 0.518], ["N", 0.4946, 0.3766, 0.3711], ["O", 0.3687, 0.0535, 0.7395], ["O", 0.0924, 0.0664, 0.8172], ["B", 0.4345, 0.1086, 0.6487], ["B", 0.7269, 0.2582, 0.6614], ["Y", 0.3336, 0.3745, 0.5047], ["B", 0.026, 0.079, 0.3151], ["B", 0.6672, 0.7036, 0.8615], ["B", 0.16, 0.1285, 0.1408], ["O", 0.0248, 0.954, 0.3542], ["O", 0.0701, 0.7615, 0.684], ["O", 0.2226, 0.7019, 0.0869], ["Y", 0.8641, 0.0055, 0.1097], ["B", 0.5786, 0.9025, 0.1642], ["O", 0.0004, 0.1615, 0.3917], ["O", 0.5937, 0.241, 0.0221], ["B", 0.9245, 0.8964, 0.397], ["O", 0.7267, 0.7164, 0.3157], ["N", 0.6765, 0.5716, 0.9054], ["O", 0.7085, 0.3447, 0.7481], ["O", 0.1057, 0.4648, 0.0783], ["O", 0.5752, 0.7373, 0.4709], ["B", 0.9952, 0.1294, 0.8538], ["Y", 0.19, 0.1734, 0.6871], ["O", 0.9999, 0.7188, 0.9575], ["O", 0.7012, 0.8731, 0.1723], ["O", 0.7048, 0.9336, 0.6453], ["Y", 0.0915, 0.8664, 0.8513], ["O", 0.5215, 0.4748, 0.5521], ["O", 0.7844, 0.7634, 0.8694], ["Y", 0.8921, 0.5541, 0.9094], ["Y", 0.9903, 0.3018, 0.0923], ["Y", 0.531, 0.8241, 0.6498], ["O", 0.2006, 0.0273, 0.5445], ["O", 0.4157, 0.6603, 0.6916], ["O", 0.1958, 0.9278, 0.0067], ["O", 0.7599, 0.9661, 0.9478]]}, "structure_after_r2scan": {"lattice_angstrom": [[10.82, 0.153, 0.11], [0.153, 11.209, -0.062], [0.11, -0.062, 11.838]], "sites_fractional": [["O", 0.897, 0.4803, 0.4721], ["O", 0.4299, 0.2427, 0.2378], ["O", 0.3862, 0.2134, 0.6136], ["O", 0.2335, 0.5473, 0.9398], ["B", 0.3413, 0.6774, 0.5958], ["B", 0.8229, 0.8605, 0.8783], ["B", 0.2363, 0.6688, 0.9765], ["B", 0.5254, 0.3189, 0.2867], ["O", 0.8855, 0.6359, 0.1147], ["Y", 0.7481, 0.2387, 0.9084], ["N", 0.4278, 0.6165, 0.2544], ["B", 0.3526, 0.2016, 0.3144], ["Y", 0.5511, 0.4996, 0.7364], ["N", 0.6065, 0.5454, 0.1113], ["O", 0.2485, 0.7359, 0.8817], ["Y", 0.8643, 0.7763, 0.6621], ["B", 0.635, 0.5514, 0.0014], ["O", 0.2723, 0.0527, 0.1444], ["O", 0.9361, 0.8519, 0.5004], ["B", 0.5106, 0.5836, 0.1796], ["O", 0.8663, 0.5763, 0.6478], ["B", 0.2506, 0.0548, 0.4435], ["O", 0.9297, 0.1298, 0.9547], ["B", 0.6574, 0.035, 0.6576], ["O", 0.2002, 0.7378, 0.3328], ["O", 0.5015, 0.9289, 0.8414], ["B", 0.6619, 0.2418, 0.1304], ["Y", 0.1472, 0.8422, 0.5042], ["O", 0.5843, 0.7553, 0.9252], ["O", 0.6401, 0.6869, 0.7316], ["O", 0.2026, 0.4297, 0.3691], ["N", 0.047, 0.078, 0.1864], ["O", 0.9077, 0.9021, 0.8035], ["B", 0.5642, 0.4666, 0.4443], ["O", 0.346, 0.7921, 0.5493], ["O", 0.6981, 0.1356, 0.7134], ["N", 0.3597, 0.066, 0.9496], ["O", 0.3394, 0.4363, 0.7161], ["O", 0.1179, 0.3307, 0.5846], ["B", 0.8454, 0.5702, 0.5345], ["Y", 0.7837, 0.5215, 0.237], ["Y", 0.4088, 0.7841, 0.3614], ["O", 0.0287, 0.502, 0.7936], ["Y", 0.939, 0.3882, 0.6688], ["O", 0.2799, 0.4284, 0.0947], ["O", 0.4798, 0.89, 0.2317], ["O", 0.5348, 0.921, 0.0422], ["O", 0.6468, 0.5447, 0.3903], ["Y", 0.2348, 0.5611, 0.2428], ["O", 0.9715, 0.2327, 0.7854], ["Y", 0.1639, 0.8726, 0.1941], ["B", 0.3537, 0.3615, 0.8069], ["Y", 0.1931, 0.5919, 0.7505], ["O", 0.8324, 0.3785, 0.9941], ["O", 0.809, 0.9116, 0.3402], ["O", 0.9688, 0.8307, 0.146], ["O", 0.7719, 0.179, 0.1238], ["B", 0.9525, 0.732, 0.0781], ["B", 0.5464, 0.8687, 0.9389], ["O", 0.9321, 0.3958, 0.2462], ["Y", 0.3734, 0.2611, 0.0136], ["B", 0.7365, 0.8355, 0.2805], ["O", 0.5367, 0.0439, 0.6126], ["B", 0.2822, 0.0107, 0.0265], ["O", 0.2641, 0.595, 0.5557], ["O", 0.8138, 0.2568, 0.579], ["O", 0.2643, 0.2883, 0.8446], ["Y", 0.0308, 0.3441, 0.4036], ["O", 0.6363, 0.3136, 0.2266], ["N", 0.2812, 0.1701, 0.3968], ["O", 0.463, 0.3661, 0.8649], ["B", 0.673, 0.672, 0.4251], ["B", 0.4092, 0.02, 0.8496], ["O", 0.2709, 0.9512, 0.3807], ["O", 0.169, 0.2226, 0.0798], ["B", 0.191, 0.4686, 0.0231], ["O", 0.7796, 0.6693, 0.4964], ["N", 0.497, 0.3789, 0.3852], ["O", 0.3696, 0.0611, 0.7437], ["O", 0.0963, 0.0646, 0.8232], ["B", 0.4348, 0.1133, 0.6526], ["B", 0.741, 0.2468, 0.6676], ["Y", 0.3241, 0.3906, 0.5165], ["B", 0.0195, 0.0727, 0.3062], ["B", 0.6699, 0.6893, 0.8505], ["B", 0.1604, 0.1228, 0.1395], ["O", 0.0206, 0.9506, 0.3493], ["O", 0.0895, 0.7676, 0.6819], ["O", 0.2217, 0.6957, 0.0885], ["Y", 0.8602, 0.9993, 0.1024], ["B", 0.5647, 0.8954, 0.1511], ["O", 0.9906, 0.1597, 0.3763], ["O", 0.5871, 0.2419, 0.0392], ["B", 0.9162, 0.9026, 0.4012], ["O", 0.7132, 0.7207, 0.3071], ["N", 0.6769, 0.5598, 0.8961], ["O", 0.7177, 0.3416, 0.745], ["O", 0.0689, 0.453, 0.0347], ["O", 0.5737, 0.7424, 0.4711], ["B", 0.9989, 0.139, 0.8551], ["Y", 0.1836, 0.1832, 0.6963], ["O", 0.9998, 0.7309, 0.9694], ["O", 0.6922, 0.8876, 0.1816], ["O", 0.7092, 0.9254, 0.651], ["Y", 0.1004, 0.8688, 0.8534], ["O", 0.5344, 0.4806, 0.556], ["O", 0.7953, 0.7394, 0.8549], ["Y", 0.9089, 0.5498, 0.9328], ["Y", 0.9728, 0.2896, 0.0977], ["Y", 0.5294, 0.8187, 0.6462], ["O", 0.1956, 0.0402, 0.5489], ["O", 0.4051, 0.6644, 0.6934], ["O", 0.1957, 0.9276, 0.0102], ["O", 0.77, 0.9263, 0.9609]]}, "run_times": ["r²SCAN and HSE06 on the channel's crystal in our DFT code (8 atoms): 120 s on 16 vCPUs (Intel Xeon).", "melt, quench and vibrations of the glass with PET-MAD, 6 runs (114 atoms): 2,441 to 2,933 s each on 4 vCPUs (AMD EPYC).", "r²SCAN relaxation of the glass in our DFT code, 6 runs (114 atoms): 241 to 974 s each on 16 vCPUs (AMD EPYC, Intel Xeon).", "levels of the glass in our DFT code, once with HSE06 and twice with dielectric-dependent PBE0, 6 runs (114 atoms): 187 to 387 s each on 16 vCPUs (AMD EPYC, Intel Xeon).", "melt and quench of the insulator on the channel with PET-MAD, 10 runs (237 atoms): 617 to 4,186 s each on 16 vCPUs (AMD EPYC, Intel Xeon).", "r²SCAN relaxation of the stack in our DFT code, 10 runs (237 atoms): 182 to 443 s each on 16 vCPUs (AMD EPYC, Intel Xeon)."]}